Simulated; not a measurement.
{"formula": "Mo3AlB4", "space_group": "Pmmm", "property": "orbital make-up of the electronic states", "method": {"name": "r²SCAN, with Löwdin's projections of the states", "program": "our DFT code", "known_error": "In our tests on 61 crystals, our DFT code and VASP agreed within 0.05 eV on a centre and 1 point on a share nine times in ten, but another choice of orbitals often changes a share by 10 to 60% of itself, and typically moves a centre by 0.1 eV, or by 0.3 for an early metal's d and 0.7 for a metal's p."}, "notes": ["Our DFT code projects the states on free atoms' orbitals, made orthogonal by Löwdin's method, and our own script averages over energy, so counts and shares are approximate.", "A shell's centre is the mean energy of the middle 80% of its filled states, over all its element's atoms, and its marks are the means around their 10% and 90% points. Its count includes its share of the bonds, so a formally empty shell has one too.", "Energies are from the Fermi level, and states are counted down to −17 eV. A shell may have gaps between its marks, so its centre is a mean and needn't be a level. Weight in a distant band can pull a mark far out, and the centre too.", "Densities of states are of both spins, and are converged to about 5%, except beside narrow peaks and in dips. Those at the Fermi level are averaged over about 0.1 eV, so beside a steep edge they take in its tail.", "The rest of the states lies in shells that aren't named, such as most elements' outer s, or in no orbital, as between the atoms. Most metals' empty p shells aren't projected on, so their neighbours' counts and shares take in part of that weight."], "structure": {"cell": {"a": 3.078, "b": 3.155, "c": 8.364}, "sites": [["Mo", "1a", 0, 0, 0], ["Mo", "2s", 0.5, 0, 0.3024], ["Al", "1g", 0, 0.5, 0.5], ["B", "2r", 0, 0.5, 0.2222], ["B", "2t", 0.5, 0.5, 0.108]], "relaxed_in": "r²SCAN", "starting_structure": "a calculated one from the Open Quantum Materials Database"}, "values": {"filled_shells": {"Mo 4d": {"electrons_per_atom": 5.3, "centre_eV": -3.76, "lower_mark_eV": -8.3, "upper_mark_eV": -0.8}, "Al 3p": {"electrons_per_atom": 1.9, "centre_eV": -4.42, "lower_mark_eV": -8.7, "upper_mark_eV": -1.9}, "B 2p": {"electrons_per_atom": 2.4, "centre_eV": -6.18, "lower_mark_eV": -10.6, "upper_mark_eV": -2.9}}, "states_at_the_fermi_level_per_eV_per_atom": 0.33, "mean_states_per_eV_per_atom_in_ranges_from_the_fermi_level": {"−1.5 to 0 eV": 0.36, "−0.3 to 0 eV": 0.31, "0 to 0.3 eV": 0.34, "0 to 1.5 eV": 0.41}, "shares_at_the_fermi_level_percent": {"Mo 4d": 83, "B 2p": 10, "Al 3p": 3, "the rest": 3}, "states_at_the_fermi_level_per_eV_per_atom_of_its_element": {"Mo 4d": 0.72, "Al 3p": 0.089, "B 2p": 0.068}}, "ground_state": {"method": "r²SCAN", "program": "our DFT code", "energy_above_hull_meV_per_atom": 38, "magnetic_order": "none"}, "notes_on_the_results": {"notes": ["Within 1.5 eV of the Fermi level the density of states, per eV and atom and averaged over about 0.1 eV, is highest (0.58) at +1.20 eV. Within 1.5 eV of the Fermi level it is lowest (0.28) at −0.45 eV."]}, "run_times": {"this_property": ["Our DFT code, r²SCAN single point with density of states (8 atoms, 660 k-points, 3,528-point k-mesh for the density of states): 12 s on 16 vCPUs (AMD EPYC)."]}}